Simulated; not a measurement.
{"formula": "MnSnF4", "space_group": "C2", "property": "refractive index and optical absorption", "method": {"name": "r²SCAN+U+rVV10 by independent particles, moved to HSE06's gap, without excitons, local fields, phonons or spin–orbit coupling", "program": "dft", "known_error": "We have no test on magnets, and in our tests on 54 other crystals with direct gaps over 1.2 eV, it missed the refractive index measured below the gap by 3% on average."}, "notes": ["In a magnet one shift for all transitions is crude, and those within an ion's own shell, which colour many such crystals, are missing. Local fields would lower the index and the absorption most for light polarised perpendicular to its layers. In our tests on four layered semiconductors, that index less the one within the layers was 0.2 to 0.6 too high, so a large birefringence may be half the real one, and a small one many times too small or of the wrong sign.", "The onsets share the error of HSE06's gap. We have no test on such salts of divalent manganese, and in our tests on ten ionic halides without moments, to which it gave 4 to 6 eV, HSE06 was 1.1 to 2.6 eV narrower than the measured band gap.", "Coordinates of k are in the reciprocal axes of the conventional cell.", "The remaining notes are on the crystal's structure and ground state.", "In our tests on five chlorides and bromides, the gap in r²SCAN with a U was up to 1.5 eV too narrow. We have tested no fluoride, whose gap may be several eV too narrow.", "r²SCAN+U+rVV10 can choose the wrong magnetic order, or give one to a crystal that really has none."], "caution": "The crystal's structure or ground state is in some doubt; see the notes after the results.", "values": {"refractive_index_at_long_wavelengths": 1.72, "electronic_permittivity": 2.96, "refractive_index_at_589_nm": 1.76, "refractive_index_at_589_nm_by_polarisation": {"nearly perpendicular to the bc plane": 1.72, "at 8° from c": 1.76, "along b": 1.8}, "birefringence_at_long_wavelengths": 0.067, "birefringence_at_589_nm": 0.083, "abbe_number": 26, "onset_of_direct_absorption_at_1_per_μm_eV": 4.72, "onset_above_band_gap_eV": 0.18, "onset_of_direct_absorption_at_10_per_μm_eV": 5.0, "direct_absorption_at_589_nm_per_μm": 0, "efficiency_of_an_ideal_solar_cell_0.5_μm_thick_by_direct_absorption_percent": 0.0}, "structure": {"cell": {"a": 13.244, "b": 5.507, "c": 5.222, "beta": 108.71}, "sites": [["Mn", "2a", 0, 0, 0], ["Mn", "2b", 0, 0.4553, 0.5], ["Sn", "4c", 0.2067, 0.5667, 0.2239], ["F", "4c", 0.0597, 0.7198, 0.296], ["F", "4c", 0.0808, 0.2432, 0.2954], ["F", "4c", 0.1328, 0.3985, 0.851], ["F", "4c", 0.1539, 0.8794, 0.9701]], "relaxed_in": "r²SCAN+U+rVV10 (U = 1.7 eV on Mn)", "starting_structure": "a calculated one from the Alexandria database"}, "ground_state": {"method": "r²SCAN+U+rVV10", "program": "dft", "energy_above_hull_meV_per_atom": 37, "magnetic_order": "ferrimagnetic"}, "notes_on_the_results": {"notes": ["Every transition is moved up by 0.88 eV, which makes the least direct gap 4.61 eV, as in HSE06. The band gap in HSE06 is 4.54 eV, and without a phonon or the flip of a spin nothing is absorbed between the two.", "The transition across r²SCAN+U+rVV10's least direct gap, at the zone-boundary point k = (1, 0, 0), is weak: its Kane energy 2|p|²/m is 0.01 eV, as a mean over polarisations. The first transition at that point whose mean Kane energy is 1 eV or more lies 0.42 eV higher.", "The polarisations' onsets lie close together: their spread, from where one reaches 1 per μm to where all do, is 0.07 eV.", "Up to 12 eV, the mean ε₂, smoothed by 0.1 eV, has peaks of 3.5 at 5.7 eV and 2.0 at 10.2 eV.", "The remaining notes are on the crystal's structure and ground state.", "Another structure of this formula, one from Alexandria in space group P-1, lies 23 meV per atom below the crystal.", "Its opposed Mn moments are equal, as in an antiferromagnet, and it counts as ferrimagnetic only because no symmetry relates their sites."]}, "run_times": {"this_property": ["HSE06 single point with band energies (12 atoms, 32 k-points, bands at 7 k-points, spin-polarised): 50 s on 16 vCPUs (AMD EPYC).", "r²SCAN+U+rVV10 single point with independent-particle optics, 2 runs (12 atoms, 240 k-points, spin-polarised): 52 s (1 k-point for the optics, 32 empty bands) and 8.1 min (49 empty bands, k·p interpolation between the k-points) on 16 vCPUs (AMD EPYC).", "Together these used 2.6 vCPU-hours."]}}